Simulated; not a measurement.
{"formula": "Cu2CdSiS4", "space_group": "Pmn2_1", "property": "an insulator's optical gap, which is its quasiparticle gap less the exciton's binding", "method": {"name": "G₀W₀ with the Wannier–Mott model, starting from the crystal as relaxed in r²SCAN", "program": "dft", "as_run": ["Optical gap by G₀W₀, with the Wannier–Mott model in place of the Bethe–Salpeter equation, in the DFT code, from r²SCAN's states on its structure from r²SCAN. Spin–orbit coupling, phonons and the ions' screening are left out."], "by_quantity": ["optical gap: G₀W₀ and the Wannier–Mott model, for the lowest exciton, which may be dark or indirect; with the binding by the Wannier–Mott model"], "in_general": "The lowest singlet exciton's binding energy is taken off G₀W₀'s gap from r²SCAN. Spin–orbit coupling, phonons and the ions' screening are left out. The result missed 45 measured optical gaps above 3 eV by 0.4 eV on average, against HSE06's 0.8. It averaged 0.3 eV too low above 5 eV. Those tests extrapolated the basis, where this calculation takes the DFT code's correction for it, and their errors needn't hold where compact d or f levels form a band edge. The DFT code calculates the quasiparticle levels and solves the equation. Our own scripts extrapolate both in k-points, apply the DFT code's correction for the incomplete basis, subtract the binding from the gap, and use the Wannier–Mott formula for an exciton that is too wide.", "caveats": ["No parameter was fitted to measurement, but r²SCAN is G₀W₀'s usual start here because it came nearest to measured gaps in tests, which may have included this crystal."]}, "notes": ["Optical gap by G₀W₀, with the Wannier–Mott model in place of the Bethe–Salpeter equation, in the DFT code, from r²SCAN's states on its structure from r²SCAN. Spin–orbit coupling, phonons and the ions' screening are left out."], "caution": "Some of these results are doubtful; see the notes after them.", "structure": {"cell": {"a": 7.611, "b": 6.44, "c": 6.239}, "sites": [["Cu", "4b", 0.2484, 0.1752, 0], ["Cd", "2a", 0, 0.3468, 0.4969], ["Si", "2a", 0, 0.6809, 0.9934], ["S", "2a", 0, 0.359, 0.9042], ["S", "2a", 0, 0.7086, 0.3361], ["S", "4b", 0.2238, 0.8405, 0.8653]], "relaxed_in": "r²SCAN", "starting_structure": "a calculated one from the Materials Project"}, "values": {"optical_gap_by_G₀W₀_and_the_Wannier–Mott_model_in_eV": "2.3 (with the binding by the Wannier–Mott model)", "energy_of_the_lowest_direct_exciton_by_G₀W₀_and_the_Wannier–Mott_model_in_eV": 2.3, "excess_of_the_least_direct_gap_over_the_band_gap_by_G₀W₀_before_the_exciton_in_eV": 0, "binding_energy_of_the_exciton_that_the_optical_gap_counts_in_eV": "0.05 (by the Wannier–Mott model)", "band_gap_by_G₀W₀_before_the_exciton_in_eV": 2.35, "is_found_to_have_a_dark_or_weak_lowest_exciton_with_no_bright_line_within_0.4_eV_(counted_as_no_if_its_brightness_isn't_calculated)": false}, "notes_on_the_results": {"notes": ["Band gap by G₀W₀: 2.35 eV, direct, at Γ.", "The bands' curvature at r²SCAN's least direct gap suggests an exciton with a radius of 21 Å, too wide for the equation's k-meshes, so the equation wasn't tried. The Wannier–Mott model stands in, with r²SCAN's masses and an electronic permittivity of 6.74 by perturbation theory. It gives a binding energy of 0.05 eV. The exciton's brightness isn't calculated.", "Optical gap: 2.30 eV, with a numerical error of about 0.25 eV. That error's share from the basis isn't measured for this crystal, but is taken as 40% of G₀W₀'s correction for it, and at least 0.25 eV.", "The compact d levels of Cu converge very slowly with the basis in GW, so where they form a band edge, the gap rests on the DFT code's correction for that basis, and may be off by a few tenths of an eV."], "on_the_method": {"caveats": ["The bands' curvature at r²SCAN's least direct gap suggests an exciton with a radius of 21 Å, too wide for the equation's k-meshes, so the equation wasn't tried. The Wannier–Mott model stands in, with r²SCAN's masses and an electronic permittivity of 6.74 by perturbation theory. It gives a binding energy of 0.05 eV.", "The compact d levels of Cu converge very slowly with the basis in GW, so where they form a band edge, the gap rests on the DFT code's correction for that basis, and may be off by a few tenths of an eV."], "uncertainty_of_the_calculation": {"optical gap": "0.25 eV"}}}, "run_times": {"this_calculation": ["G₀W₀@r²SCAN quasiparticle energies with their ground state (16 atoms, 16 k-points, 780 bands, 100 eV screening cutoff): 2.9 min on 4 vCPUs (Intel Xeon).", "G₀W₀@r²SCAN quasiparticle energies with their ground state (16 atoms, 32 k-points, 780 bands, 100 eV screening cutoff): 74 s on 16 vCPUs (AMD EPYC).", "G₀W₀@r²SCAN quasiparticle energies without the basis correction, with their ground state (16 atoms, 32 k-points, 780 bands, 100 eV screening cutoff): 2.0 min on 16 vCPUs (Intel Xeon).", "G₀W₀@r²SCAN quasiparticle energies with the basis correction, with their ground state (16 atoms, 32 k-points, 483 bands, 100 eV screening cutoff): 1.7 min on 16 vCPUs (Intel Xeon).", "r²SCAN single point with band energies (16 atoms, 36 k-points, bands at 7 k-points): 15 s on 4 vCPUs (AMD EPYC).", "r²SCAN single point with band energies (16 atoms, 120 k-points, bands at 53 k-points): 20 s on 16 vCPUs (Intel Xeon).", "r²SCAN DFPT permittivity and Born charges with their ground state (16 atoms, 150 k-points, 800-point k-mesh for the field's response in a reduced basis): 7.0 min on 16 vCPUs (Intel Xeon).", "Together these used 3.5 vCPU-hours."]}}